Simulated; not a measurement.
{"formula": "TiS3", "space_group": "P2_1/m", "property": "the electronic and static permittivities, Born charges and optical vibrations at Γ", "method": {"name": "the dielectric response, starting from the crystal as relaxed in revPBE+D3", "program": "our DFT code", "as_run": ["Our DFT code calculated the response to a field and the vibrations at Γ by perturbation theory in revPBE+D3, for the relaxed crystal. The k-mesh may be coarse for the vibrations. It wasn't refined further, since a small error in their forces would change the static permittivity by under 4%."], "in_general": "Perturbation theory gives the electronic permittivity and, except in most magnets, the Born charges. Where it can't take the ground state's functional, another stands in. Harmonic vibrations give the ions' part. Against measurements, r²SCAN's electronic permittivity was typically 5% off (HSE06's 2%), at worst 31% high or 66% low, and the top frequency 3%. Across 120 crystals, r²SCAN's static permittivity was typically 4% off below 20, and 21% above. Our DFT code gives the electrons' response and force constants. A repeat uses VASP. Our own scripts take slopes where runs give only forces or Berry phases, impose symmetry and sum rules, find the modes, and apply Gonze and Lee's formulas.", "caveats": ["In our tests r²SCAN's ε∞ was 7% above measurement in GaAs, but 29% in Cu₂O, whose band edge has d states."]}, "notes": ["Our DFT code calculated the response to a field and the vibrations at Γ by perturbation theory in revPBE+D3, for the relaxed crystal. The k-mesh may be coarse for the vibrations. It wasn't refined further, since a small error in their forces would change the static permittivity by under 4%."], "caution": "Some of these results are doubtful; see the notes after them.", "structure": {"cell": {"a": 4.845, "b": 3.349, "c": 8.493, "beta": 97.47}, "sites": [["Ti", "2e", 0.2143, 0.25, 0.3416], ["S", "2e", 0.0437, 0.25, 0.8294], ["S", "2e", 0.6223, 0.25, 0.84], ["S", "2e", 0.7369, 0.25, 0.4467]], "relaxed_in": "revPBE+D3", "starting_structure": "a measured one from the Crystallography Open Database"}, "values": {"electronic_permittivity": null, "static_permittivity": null, "refractive_index": null, "birefringence": null, "lowest_optical_vibration_at_Γ_in_cm⁻¹": null, "highest_vibration_at_Γ_without_the_longitudinal_shift_in_cm⁻¹": null, "highest_vibration_at_Γ_with_the_longitudinal_shift_in_cm⁻¹": null}, "notes_on_the_results": {"notes": ["This tool's values are printed only as calculated, and are too unsure to count as results. In revPBE+D3 the least direct gap is only 0.29 eV, which is under the limit that we set for relying on the response to a field.", "Electronic permittivity ε∞, with the ions held: 18.01 along b, and from 8.84 to 13.29 in the plane of a and c, with a mean of 13.38. Well below the gap and above the vibrations, the mean gives a refractive index of 3.658, and the birefringence is 1.272. Light that passes straight through the layers has indices of 3.645 and 4.244, which differ by 0.599. In revPBE+D3, whose gaps are usually too narrow, the least direct gap is only 0.29 eV, so the index and the figures that follow from it may be too large. In our tests r²SCAN's ε∞ was 7% above measurement in GaAs, but 29% in Cu₂O, whose band edge has d states.", "Born charges in e, as means over directions: Ti +3.10 (principal values +1.53, +1.81 and +5.96), S1 −0.76 (principal values −1.45, −0.79 and −0.03), S2 −0.65 (principal values −1.62, −0.61 and +0.29), S3 −1.70 (principal values −2.89, −1.40 and −0.80).", "Static permittivity, with the ions free and the cell held: 29.4 along b, and from 9.23 to 14.3 in the plane of a and c, with a mean of 17.6. For a field straight across the layers it is 9.23. Of the 4.24 that the ions add to the mean, 3.24 comes from the vibration at 282 cm⁻¹ (kinetic energy 66% Ti and 34% S) and 0.34 from that at 215 cm⁻¹ (100% S). The lowest vibration that adds 0.1 or more is at 93 cm⁻¹ (100% S), and adds 0.21. The polar vibrations' mean frequency, weighted by what each adds and taken over inverse squares, is 234 cm⁻¹.", "Optical vibrations at Γ, without the longitudinal shift, run from 87 to 533 cm⁻¹, and number 21. The lowest one's kinetic energy is 95% S, and the highest one's 95% S. With the field that a long polar wave brings, the highest frequency in any direction is 533 cm⁻¹."], "on_the_method": {"caveats": ["This tool's values are printed only as calculated, and are too unsure to count as results.", "In revPBE+D3, whose gaps are usually too narrow, the least direct gap is only 0.29 eV, so the index and the figures that follow from it may be too large."]}}, "run_times": {"this_calculation": ["Our DFT code, revPBE+D3 DFPT Γ-point phonons, permittivity and Born charges with their ground state (8 atoms, 288 k-points, further k-points of its own for the field's response): 36 s on 16 vCPUs (AMD EPYC)."]}}